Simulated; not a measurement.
{"formula": "CsNdP4O12", "space_group": "P2_1", "property": "dielectric response", "method": {"name": "r²SCAN perturbation theory, at 0 K", "program": "our DFT code", "known_error": "In our tests against measurements, in r²SCAN, electronic permittivities of main-group and closed-shell compounds were typically 4% too high (65 crystals), and static ones under 20 were 4% off (85, mostly measured at room temperature); in oxides with 4f in the core, three electronic ones were within 7% and four static ones under 30 were 1 to 22% off."}, "notes": ["The indices and the reflectance, at normal incidence, hold well below the gap and above the vibrations, and the polarisability is by Clausius and Mossotti's relation. A single permittivity is a mean over directions, and the single index and the reflectance follow from the mean electronic permittivity. The principal indices are listed lowest first, and the birefringence is their spread.", "Tensors have x along a and y in the plane of a and b, and a Born tensor is that of the atom at its site's listed position, with a row for each direction of the field. An element's sites are numbered in the structure's order.", "The listed frequencies are harmonic, at Γ and transverse, with each degenerate set given once. Stability away from Γ wasn't calculated.", "The static permittivity is for a cell that keeps its shape, so it leaves out any part from a piezoelectric strain.", "The remaining notes are on the crystal's structure and ground state.", "A real form can lie above another if it is made at high pressure or temperature. DFT can also misrank two forms, as r²SCAN puts rutile above anatase, and hcp Co above bcc.", "Nd is calculated as trivalent, with its 4f electrons held in the core, so their moment and levels are left out. Its PAW file is pslibrary's, regenerated with an added f projector that was set by agreement with VASP.", "The gap in r²SCAN is usually too narrow, but the 4f levels that are left out, above all Pr's and Tb's, can really lie inside a wide gap, and make the real one narrower still."], "structure": {"cell": {"a": 7.165, "b": 9.234, "c": 8.832, "beta": 99.6}, "sites": [["Cs", "2a", 0.1704, 0.0002, 0.1759], ["Nd", "2a", 0.2989, 0.1646, 0.6973], ["P", "2a", 0.1453, 0.5369, 0.5427], ["P", "2a", 0.1927, 0.5919, 0.2267], ["P", "2a", 0.4164, 0.3915, 0.0699], ["P", "2a", 0.4405, 0.773, 0.6256], ["O", "2a", 0.0091, 0.1369, 0.8164], ["O", "2a", 0.0405, 0.1116, 0.4918], ["O", "2a", 0.1579, 0.4004, 0.632], ["O", "2a", 0.225, 0.4653, 0.1099], ["O", "2a", 0.2247, 0.5054, 0.3867], ["O", "2a", 0.2919, 0.6467, 0.6386], ["O", "2a", 0.3455, 0.702, 0.2335], ["O", "2a", 0.3466, 0.9157, 0.5937], ["O", "2a", 0.36, 0.3194, 0.9204], ["O", "2a", 0.4244, 0.9972, 0.9087], ["O", "2a", 0.4216, 0.2198, 0.4696], ["O", "2a", 0.4532, 0.2671, 0.198]], "relaxed_in": "r²SCAN", "starting_structure": "a calculated one from the Materials Project"}, "values": {"static_permittivity": 6.25, "electronic_permittivity": 2.44, "ionic_permittivity": 3.81, "refractive_index": 1.56, "principal_refractive_indices": [1.559, 1.56, 1.566], "birefringence": 0.006, "reflectance_below_the_gap": 0.048, "electronic_polarisability_Å3_per_formula_unit": 22.3, "static_permittivity_tensor": [[6.19, 0, 0.45], [0, 5.83, 0], [0.45, 0, 6.71]], "electronic_permittivity_tensor": [[2.45, 0, 0], [0, 2.43, 0], [0, 0, 2.44]], "born_charges_e": [{"site": "Cs", "mean": 1.33, "tensor": [[1.29, 0.06, -0.1], [0.05, 1.31, -0.03], [-0.1, -0.04, 1.39]]}, {"site": "Nd", "mean": 4.21, "tensor": [[4.35, -0.18, 0.14], [-0.24, 4.15, -0.04], [0.15, 0.06, 4.12]]}, {"site": "P1", "mean": 3.63, "tensor": [[3.75, 0.15, 0.26], [0.52, 3.64, -0.16], [-0.07, -0.2, 3.5]]}, {"site": "P2", "mean": 3.37, "tensor": [[3.7, -0.25, -0.43], [-0.11, 3.09, 0.31], [-0.03, -0.03, 3.33]]}, {"site": "P3", "mean": 3.58, "tensor": [[3.19, -0.09, 0.04], [-0.17, 3.52, 0.32], [-0.17, 0.1, 4.03]]}, {"site": "P4", "mean": 3.57, "tensor": [[3.43, 0.25, -0.05], [0.26, 3.86, 0.46], [0.12, 0.55, 3.42]]}, {"site": "O1", "mean": -1.59, "tensor": [[-2.53, -0.26, 0.02], [-0.38, -1.05, 0.01], [-0.08, -0.03, -1.17]]}, {"site": "O2", "mean": -1.61, "tensor": [[-2.21, -0.52, -0.56], [-0.3, -1.2, -0.29], [-0.38, -0.27, -1.4]]}, {"site": "O3", "mean": -1.66, "tensor": [[-1.23, 0.19, 0.01], [0.24, -2.42, 0.68], [-0.05, 0.71, -1.35]]}, {"site": "O4", "mean": -1.72, "tensor": [[-1.94, 0.83, 0.54], [0.82, -1.76, -0.77], [0.51, -0.73, -1.47]]}, {"site": "O5", "mean": -1.66, "tensor": [[-1.27, 0.06, 0.62], [0.05, -1.02, 0.25], [0.56, 0.41, -2.68]]}, {"site": "O6", "mean": -1.82, "tensor": [[-2.04, -1.27, -0.38], [-1.3, -2.31, -0.44], [-0.46, -0.54, -1.11]]}, {"site": "O7", "mean": -1.51, "tensor": [[-2.02, -0.24, -0.1], [-0.35, -1.5, -0.05], [-0.07, 0.05, -1.02]]}, {"site": "O8", "mean": -1.53, "tensor": [[-1.18, 0.4, -0.05], [0.46, -2.32, -0.14], [-0.06, -0.13, -1.09]]}, {"site": "O9", "mean": -1.67, "tensor": [[-0.98, -0.05, -0.07], [-0.08, -1.51, -0.84], [-0.19, -0.93, -2.53]]}, {"site": "O10", "mean": -1.55, "tensor": [[-1.54, 0.57, -0.14], [0.54, -1.62, 0.42], [-0.03, 0.3, -1.47]]}, {"site": "O11", "mean": -1.62, "tensor": [[-1.78, -0.33, 0.74], [-0.32, -1.28, 0.42], [0.73, 0.43, -1.8]]}, {"site": "O12", "mean": -1.74, "tensor": [[-0.97, 0.01, -0.5], [-0.01, -1.57, 0.77], [-0.37, 0.63, -2.7]]}], "infrared_active_frequencies_cm-1": [35, 42, 44, 51, 56, 62, 66, 76, 78, 83, 83, 88, 99, 109, 121, 124, 132, 135, 144, 150, 151, 158, 159, 162, 167, 170, 174, 182, 187, 203, 209, 214, 216, 225, 228, 240, 266, 277, 279, 293, 296, 310, 312, 320, 328, 336, 354, 367, 375, 382, 384, 388, 407, 423, 443, 456, 458, 461, 478, 481, 484, 489, 495, 517, 522, 527, 542, 546, 555, 569, 576, 594, 604, 673, 689, 702, 712, 735, 748, 776, 781, 876, 908, 936, 993, 996, 1026, 1063, 1063, 1078, 1090, 1103, 1121, 1133, 1159, 1164, 1183, 1243, 1243, 1251, 1257, 1263, 1278, 1284, 1345], "permittivity_that_each_adds": [0.0, 0.6, 0.05, 0.0, 0.02, 0.2, 0.27, 0.0, 0.0, 0.01, 0.01, 0.0, 0.02, 0.0, 0.02, 0.02, 0.17, 0.01, 0.03, 0.05, 0.05, 0.1, 0.17, 0.19, 0.04, 0.1, 0.09, 0.07, 0.2, 0.1, 0.03, 0.0, 0.01, 0.06, 0.0, 0.07, 0.0, 0.0, 0.0, 0.01, 0.0, 0.0, 0.0, 0.0, 0.0, 0.01, 0.01, 0.0, 0.01, 0.01, 0.01, 0.0, 0.0, 0.01, 0.0, 0.0, 0.0, 0.11, 0.04, 0.03, 0.01, 0.0, 0.14, 0.0, 0.0, 0.01, 0.06, 0.02, 0.0, 0.0, 0.01, 0.0, 0.0, 0.01, 0.01, 0.01, 0.0, 0.0, 0.0, 0.0, 0.01, 0.05, 0.05, 0.11, 0.0, 0.01, 0.01, 0.05, 0.02, 0.01, 0.0, 0.01, 0.0, 0.0, 0.0, 0.0, 0.01, 0.0, 0.02, 0.0, 0.02, 0.03, 0.04, 0.03, 0.0], "other_optical_frequencies_cm-1": [], "highest_polar_longitudinal_frequency_cm-1": 1350}, "ground_state": {"method": "r²SCAN", "program": "our DFT code", "energy_above_hull_meV_per_atom": 7, "magnetic_order_without_4f_moments": "none"}, "notes_on_the_results": {"notes": ["Of the 3.81 that the ions add to the mean permittivity, 0.60 comes from the vibration at 42 cm⁻¹ (kinetic energy 76% Cs and 12% O). The polar vibrations' mean frequency, weighted by what each adds and taken over inverse squares, is 83 cm⁻¹.", "The lowest optical vibration's kinetic energy is 96% Cs, and the highest one's 56% O and 44% P.", "The remaining notes are on the crystal's structure and ground state.", "The crystal lies 7 meV per atom above another structure of this formula, a measured one (COD 1541197) in space group P2_1/c."]}, "run_times": {"this_property": ["Our DFT code, r²SCAN DFPT Γ-point phonons, permittivity and Born charges with their ground state (36 atoms, 20 k-points): 41 min on 16 vCPUs (Intel Xeon)."]}}